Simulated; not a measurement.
{"formula": "C14H12N2S4", "space_group": "P2_1/c", "property": "band gap", "method": {"name": "HSE06, without phonons or spin–orbit coupling, but for the values that name the coupling", "program": "dft", "known_error": "In our tests on crystals of molecules or rare-gas atoms, HSE06's gap was 2 to 4.6 eV narrower than our G₀W₀'s and 3.8 narrower than one measured band gap, though 0.3 above one edge of absorption."}, "notes": ["HSE06's band edges were sought on its k-mesh, at points where the ground state's bands lie at or near their edges, and where its own levels pointed to a narrower gap. So a place that symmetry doesn't fix is usually taken from those bands, and is only rough.", "Coordinates of k are in the reciprocal axes of the conventional cell."], "structure": {"cell": {"a": 6.222, "b": 15.354, "c": 7.411, "beta": 91.26}, "sites": [["C", "4e", 0.01, 0.0522, 0.3473], ["C", "4e", 0.1631, 0.0036, 0.6308], ["C", "4e", 0.1749, 0.0562, 0.4777], ["C", "4e", 0.1874, 0.6438, 0.6322], ["C", "4e", 0.34, 0.587, 0.5751], ["C", "4e", 0.358, 0.1184, 0.4554], ["C", "4e", 0.4767, 0.2084, 0.9595], ["H", "4e", 0.0175, 0.0929, 0.2278], ["H", "4e", 0.0279, 0.6304, 0.6794], ["H", "4e", 0.2893, 0.0072, 0.734], ["H", "4e", 0.3213, 0.5168, 0.5688], ["H", "4e", 0.408, 0.1208, 0.3149], ["H", "4e", 0.495, 0.1018, 0.5435], ["N", "4e", 0.4702, 0.1235, 0.9776], ["S", "4e", 0.2609, 0.2265, 0.5162], ["S", "4e", 0.2826, 0.7516, 0.1206]], "relaxed_in": "r²SCAN+rVV10", "starting_structure": "a measured one from the Crystallography Open Database"}, "values": {"band_gap_eV": 4.14, "gap_type": "direct", "valence_top_at": "near k = (0.17, 0, −0.01)", "conduction_bottom_at": "near k = (0.17, 0, −0.01)", "least_direct_gap_eV": 4.14, "band_gap_with_spin_orbit_eV": 4.14}, "ground_state": {"method": "r²SCAN+rVV10", "program": "dft", "energy_above_hull_meV_per_atom": 222, "band_gap_eV": 3.34, "magnetic_order": "none"}, "notes_on_the_results": {"notes": ["The valence bands are as high at a point near k = (0.2, 0, 0.17), to within 0.01 eV.", "Spin–orbit coupling doesn't change the gap in r²SCAN on this structure, and so is taken not to change HSE06's.", "The remaining notes are on the crystal's structure and ground state.", "Its volume ends 6% smaller than in the measured structure from which it began. The calculation leaves out thermal and zero-point expansion."]}, "run_times": {"this_property": ["HSE06 single point with band energies (64 atoms, 8 k-points, bands at 7 k-points): 67 s on 32 vCPUs (Intel Xeon).", "r²SCAN single point, 2 runs (64 atoms): 14 s (18 k-points) and 29 s (60 k-points) on 16 vCPUs (Intel Xeon).", "r²SCAN single point with band energies, 2 runs (64 atoms, 18 k-points): 27 s (bands at 21 k-points) and 56 s (bands at 46 k-points) on 16 vCPUs (Intel Xeon).", "r²SCAN+SOC single point with band energies (64 atoms, 18 k-points, with a search for the band edges over many further k-points): 74 s on 16 vCPUs (Intel Xeon).", "Together these used 89 vCPU-minutes.", "Of these, the runs added for a study of the band edges with spin–orbit coupling (methods run: r²SCAN, r²SCAN+SOC) used 53 vCPU-minutes.", "A calculation may also rest on runs that weren't added for it."]}}